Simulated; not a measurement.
{"formula": "CuRh2S4", "space_group": "Fd-3m", "property": "relaxed structure and ground state", "method": {"name": "PBE0", "program": "dft", "in_general": "The crystal is relaxed with density functional theory in a plane-wave PAW code, using PBE0, a hybrid functional with a quarter of exact exchange, with spin. DFT starts from a learned potential's guess (PET-MAD or PET-OMat) where that lies near the starting structure, and from the starting structure too where the guess goes far. A few collinear magnetic orders are tried wherever a moment survives, and the relaxation keeps the starting symmetry unless such an order lowers it. All this is at 0 K, for perfectly ordered crystals, without zero-point energy, spin–orbit coupling, a Hubbard U or long-range dispersion forces. Here r²SCAN relaxes each crystal first and searches its magnetic orders. PBE0 then relaxes it again on a coarser k-mesh, and its energy is corrected to the usual mesh by the change that r²SCAN shows between the two. In HSE06, where we tested it, that leaves an error of about 2 meV per atom in an insulator, and up to 20 in a metal. Where both functionals give a crystal no moments and a gap of over 0.15 eV, and r²SCAN shows that the coarser mesh displaces its structure, that is corrected in the same way."}, "notes": ["PBE0 began from r²SCAN's result, and ran on a coarser k-mesh. Its energy is corrected to the usual mesh by the change that r²SCAN shows between the two, which in a metal leaves it uncertain by 5 to 20 meV per atom."], "values": {"volume_Å3_per_atom": 16.79, "density_g_per_cm3": 5.62, "formation_energy_eV_per_atom": -0.615, "band_gap_eV": 0.0, "magnetic_order": "none"}, "structure": {"origin_choice": 2, "cell": {"a": 9.796}, "sites": [["Cu", "8a", 0.125, 0.125, 0.125], ["Rh", "16d", 0.5, 0.5, 0.5], ["S", "32e", 0.2602, 0.2602, 0.2602]], "relaxed_in": "PBE0", "starting_structure": "a measured one from the Crystallography Open Database", "before_relaxation": {"space_group": "Fd-3m", "origin_choice": 2, "cell": {"a": 9.791}, "sites": [["Cu", "8a", 0.125, 0.125, 0.125], ["Rh", "16d", 0.5, 0.5, 0.5], ["S", "32e", 0.259, 0.259, 0.259]]}}, "measured": ["Measured at an unlisted temperature: a = 9.791 Å (Riedel et al., Journal of Solid State Chemistry, 1981; COD 9012150). The relaxed volume is 0.1% larger. In the measured cell, the relaxed fractional coordinates put every atom within 0.02 Å of its measured place."], "notes_on_the_results": {"notes": ["Relaxed CuRh₂S₄: space group Fd-3m, 14 atoms in the primitive cell, 16.79 Å³ per atom, 5.62 g/cm³", "Neighbours: Cu has 4 S at 2.29 Å [CuS₄ tetrahedron]. Rh has 6 S at 2.35 Å [RhS₆ octahedron, angles 85 to 95°]. S has 1 Cu at 2.29 Å and 3 Rh at 2.35 Å. The shortest Rh–Rh distance is 3.46 Å.", "Formation energy: −0.615 eV per atom, from fcc Cu (space group Fm-3m), fcc Rh (space group Fm-3m) and orthorhombic S₈ (space group Fddd).", "Magnetism: no moments. No lower state with moments came from a search in r²SCAN, or from a start with high spins in PBE0.", "r²SCAN had relaxed the crystal to 16.83 Å³ per atom.", "Band gap (PBE0): none, so it is a metal."]}, "run_times": {"this_calculation": ["r²SCAN single point, 9 runs (14 atoms): from 4 s (5×5×5 k-mesh, light settings) to 17 s (5×5×5 k-mesh, spin-polarised, light settings) on 4 vCPUs, summing to 93 s.", "r²SCAN single point, 2 runs (spin-polarised, light settings): 7 s (14 atoms, 5×5×5 k-mesh) and 16 s (28 atoms, 108 k-points) on 16 vCPUs (Intel Xeon).", "r²SCAN single point (28 atoms, 108 k-points, spin-polarised, light settings): 3 s on one H100 GPU.", "r²SCAN relaxation (14 atoms, 6×6×6 k-mesh, 4 steps): 22 s on 4 vCPUs (Intel Xeon Platinum 8259CL).", "PBE0 single point, 4 runs (14 atoms, 4×4×4 k-mesh): from 59 s to 4.2 min (spin-polarised) on 16 vCPUs, summing to 9.3 min.", "PBEsol+U single point (14 atoms, 16 k-points, spin-polarised): 7 s on 4 vCPUs (Intel Xeon Platinum 8124M).", "PBE0 relaxation (14 atoms, 4×4×4 k-mesh, 4 steps): 1.7 min on 16 vCPUs (AMD EPYC).", "Together these used 3.2 vCPU-hours and 3 s of an H100."]}}